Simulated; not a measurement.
{"formula": "MgS", "space_group": "R3m", "property": "point defect", "of": {"defect": "interstitial Mg"}, "method": {"name": "HSE06 supercell at one k-point, with the atoms held where r²SCAN left them after a search in PBEsol, and corrected for its size", "program": "VASP 6.6.1, with our DFT code for the band gap and the permittivities, and pydefect 0.10.1 for the correction"}, "notes": ["Charges from +2 to 0 were calculated, in a supercell of 48 atoms whose images lie 10.6 Å apart. There, at one mean-value k-point, away from Γ, VASP relaxed nine defect structures with PBEsol, and then, with r²SCAN, the best at each charge that the defect held. A relaxation stops, often at its first step in the second functional, once it is predicted to gain under 4 meV more in the first or 8 meV in the second, and that gain is counted. One that runs out of steps may have up to 50 meV left. The size correction (after Kumagai and Oba) uses a static permittivity of 6.2 to 6.5 by axis.", "Only its likeliest places were calculated, so a lower one may have been missed. Only the nearest neighbours are listed, so longer bonds may be left out.", "The remaining notes are on the crystal's structure and ground state.", "The gap in r²SCAN is typically 20 to 30% too narrow, by our tests."], "caution": "Some of these results are doubtful; see the notes after them.", "structure": {"cell": {"a": 4.019, "c": 29.198}, "sites": [["Mg", "3a", 0, 0, 0], ["Mg", "3a", 0, 0, 0.2217], ["Mg", "3a", 0, 0, 0.4442], ["S", "3a", 0, 0, 0.084], ["S", "3a", 0, 0, 0.306], ["S", "3a", 0, 0, 0.5282]], "relaxed_in": "r²SCAN", "starting_structure": "a calculated one from the Alexandria database"}, "values": {"host_band_gap_eV": 4.53, "stable_charges": [2, 1, 0], "further_charges_may_be_stable": true, "transition_levels": [{"charges": "+2/+1", "above_valence_band_eV": 3.69, "below_conduction_band_eV": 0.84}, {"charges": "+1/0", "above_valence_band_eV": 3.95, "below_conduction_band_eV": 0.58}]}, "ground_state": {"method": "r²SCAN", "program": "our DFT code", "energy_above_hull_meV_per_atom": 26, "magnetic_order": "none"}, "notes_on_the_results": {"notes": ["VASP then ran HSE06 on three of the defect's structures and on the perfect cell, with the atoms held. Those are the states that were stable in r²SCAN or might become so, and the hybrid hasn't tested any other charge. The valence-band top is the perfect cell's highest level, moved by r²SCAN's step from its k-point to the true top, and the gap of 4.5 eV is HSE06's by our DFT code.", "As the Fermi level rises through the gap, the defect's charge goes from +2 to +1, then 0. (+2/+1) lies 3.69 eV above the valence-band top and 0.84 eV below the conduction-band bottom. (+1/0) lies 3.95 eV above the valence-band top and 0.58 eV below the conduction-band bottom. No negative state was found to be stable in the gap.", "Counting from the valence-band top, the study from r²SCAN's energies, in the same gap, has (+2/+1) at 3.68 eV; (+1/0) at 4.08 eV.", "At a charge of +2, it has 6 S at 2.56 to 2.79 Å and 3 Mg at 2.91 Å. At a charge of +1, with one unpaired electron and 41% of the atoms' spin on one Mg, it has 3 S at 2.48 to 2.52 Å and 3 Mg at 2.85 Å. At a charge of 0, it has 3 S at 2.46 Å and 3 Mg at 2.75 to 2.80 Å.", "No run was made at a negative charge, since the search stops where PBEsol shows no level of the defect's own for more electrons, so such a state isn't ruled out.", "HSE06 often makes so wide a gap too narrow, by a few tenths of an eV or, in the widest, by over 2 eV, so levels may lie further from one edge or both than is given, and one just inside the true gap may be missed.", "The remaining notes are on the crystal's structure and ground state.", "The crystal lies 26 meV per atom above another structure of this formula, a measured one (COD 9008672) in space group Fm-3m."], "on_the_method": {"known_error": "This sort of defect wasn't checked systematically, but donors' levels deeper than 0.1 eV were 0.3 eV from measured ones on average, and anion vacancies' 0.5 eV."}}, "run_times": {"this_property": ["Our DFT code, r²SCAN single point (6 atoms, 100 k-points): 4 s on 4 vCPUs (AMD EPYC).", "Our DFT code, HSE06 single point with band energies (6 atoms, 49 k-points, bands at 1 k-point): 17 s on 16 vCPUs (AMD EPYC).", "Our DFT code, r²SCAN single point with band energies (6 atoms, 147 k-points, bands at 4 k-points): 5 s on 4 vCPUs (AMD EPYC).", "Our DFT code, r²SCAN DFPT Γ-point phonons, permittivity and Born charges with their ground state (6 atoms, 100 k-points, further k-points of its own for the field's response): 11 s on 16 vCPUs (AMD EPYC).", "pydefect, finite-size charge corrections, 10 runs: 2 to 3 s each on 4 vCPUs (AMD EPYC), summing to 22 s.", "Its runs, timed or not, include those on the perfect crystal, and the semilocal search for the defect's structures."]}}